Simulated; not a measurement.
{"formula": "SrTl", "space_group": "Pm-3m", "property": "optical response and colour of a metal", "method": {"name": "r²SCAN", "program": "dft", "known_error": "In our tests on 21 metals, its reflectance near 633 nm missed the measured one by 4 percentage points in the median, but by 19 to 28 in copper, TiN and AuAl₂, and in an earlier test by 38 in VN."}, "notes": ["The spectrum is that of independent particles, without local fields or spin–orbit coupling. The free electrons' damping isn't calculated, but taken as 0.1 eV. The transitions between bands are smeared by 0.1 eV, and their lifetimes, which would smooth peaks and dips, are left out.", "A reflectance is a flat surface's at normal incidence, and the colour is that of its mirror reflection in daylight. They and ε are means over polarisations. The film is free-standing and has that mean ε, and the sunlight is AM1.5G. The sphere is far smaller than the wavelength, and a value for a range is a mean over photon energy. The dip is the lowest clear local minimum from 390 to 750 nm, and its place is only rough.", "The lowest plasmon is taken as the first energy at which ε₁ rises through zero with an ε₂ under 2, or under 5 if that zero is sharp. The strongest peak of energy loss can lie far higher."], "caution": "The crystal's structure or ground state is in some doubt; see the notes after the results.", "values": {"unscreened_plasma_energy_of_free_electrons_eV": 5.77, "lowest_plasmon_eV": 6.71, "interband_onset_eV": null, "reflectance_percent": {"450 nm": 59, "550 nm": 49, "633 nm": 74, "650 nm": 75}, "permittivity_at_633_nm": {"ε1": -9.6, "ε2": 6.0}, "dip_in_reflectance": {"wavelength_nm": 530, "reflectance_percent": 45}, "interband_ε2": {"0.5 eV": 46, "0.75 eV": 25, "1 eV": 21, "1.25 eV": 18, "1.5 eV": 14, "2 eV": 5.3, "3 eV": 4.5, "5 eV": 4.7}, "plasmonic_quality_−ε1/ε2_at_633_nm": 1.6, "colour_CIELAB": {"L*": 80, "a*": 17, "b*": -1, "C*": 17}, "sunlight_absorbed_by_an_opaque_piece_percent": 29, "daylight_through_a_10_nm_film_percent": 50, "absorption_of_a_small_sphere_in_water_um2_per_um3": {"400 to 700 nm": 34, "700 to 1350 nm": 4.6}, "mean_interband_ε2_from_800_to_2500_nm": 23}, "structure": {"cell": {"a": 4.065}, "sites": [["Sr", "1a", 0, 0, 0], ["Tl", "1b", 0.5, 0.5, 0.5]], "relaxed_in": "r²SCAN", "starting_structure": "a measured one from the Crystallography Open Database"}, "ground_state": {"method": "r²SCAN", "program": "dft", "energy_above_hull_meV_per_atom": 0, "magnetic_order": "none"}, "notes_on_the_results": {"notes": ["The mean ε₁ first rises through zero at 4.56 eV, but with an ε₂ of 3.5 that is too damped to count as a plasmon. With such a loss a zero counts only if its width is under a fifth of its energy, and this one's width is more than that energy. The lowest zero that is sharp, or has little loss, is the plasmon at 6.71 eV.", "Up to 8 eV, the mean ε₂ of the transitions between bands has local peaks of 48 at 0.4 eV, 9.1 at 2.5 eV and 5.7 at 5.2 eV. It is already over 1 at 0.3 eV, the lowest energy that is looked at, so no onset is given. A clear window, in which it stays under 1 just above the plasmon, is looked for only where the plasmon lies under 5 eV.", "Between 0.5 and 5 eV, a small sphere of it in water absorbs with its most prominent peak at 3.88 eV, where its cross-section for each volume is 95 μm² per μm³ and ε is −1.8 + 3.4i. The sphere's plasmon needs ε₁ near −3.5 and a small ε₂.", "The remaining notes are on the crystal's structure and ground state.", "Learned potentials relaxed some other structures of this formula and put them higher, and DFT didn't calculate them, so one may still be lower."]}, "run_times": {"this_property": ["r²SCAN single point with independent-particle optics (2 atoms, 864 k-points, 24 empty bands): 22 s on 4 vCPUs (AMD EPYC)."]}}